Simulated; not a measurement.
{"material": "amorphous SiO₂/largely crystalline HfO₂ with an oxide layer of 50% Hg and 50% Mo", "family": "dipole layers between amorphous silica and largely crystalline hafnia", "design": {"dopant": "Mo", "codopant": "Hg", "share": 50}, "added_cations_1e14_per_cm2": {"Hg": 3.63, "Mo": 3.63}, "method": "Learned potentials made this structure. NEP89 quenched the two films, and PET-MAD relaxed them, and then, with every mass set to 25 u, melted the middle of the stack at 5000 K, held it at 3200 K for 4.5 ps, cooled it to 1400 K in 9 ps and then to 100 K, and relaxed it. r²SCAN at 500 eV (PAW, Γ point, dipole correction) then relaxed it for up to 12 steps, towards 0.12 eV/Å. Atoms tagged 0 stayed where the potentials put them, and those tagged 2 moved as one body. The undoped stacks' and crystalline oxides' values were calculated beforehand in the DFT code, with the same PAW files. A threshold shift is the vacuum step of a blank, which is the same stack with a layer of HfO₂, less this stack's.", "check_against_measurements": "This method missed its check: for six elements, differences between mean shifts were 0.32 V off, where 0.25 was allowed and predicting no change gives 0.44. That supports a large change's direction, and not its size. The other quantities are unchecked. No measured shift was compared for Hg. No measured shift was compared for Mo.", "limits": "There is no silicon channel, gate metal or fixed charge, and the layer was put at the interface by hand. The potentials have no explicit long-range electrostatics. PET-MAD's energies favour large dipoles more than r²SCAN's do, so it probably exaggerates differences between layers. The slab's free faces can set its gap. The melt's height is fixed by an assumed volume for each oxide, which the added thickness mostly repeats.", "note": "This is one small glass. Its step scatters from glass to glass by 0.6 to 1.2 V, depending on the layer, so only the mean of many is a prediction. A state's shares are as the DFT code divides it among the atoms, and another division would give other shares.", "zero_of_the_shifts": "The blank only adds HfO₂ to HfO₂, which should shift nothing, yet its vacuum step lies 0.26 ± 0.05 V from that of the stack with no layer, for an unknown cause. So the zero of these shifts is unsure by about that much, and those from the blank were mostly more negative than the measured ones.", "threshold_shift_of_all_cells_V": {"mean": -0.669, "standard_error": 0.073, "cells": 98, "mean_from_the_stack_with_no_layer": -0.416}, "r2SCAN": {"vacuum_step_hafnia_less_silica_eV": -1.441, "slab_gap_eV": 2.943, "highest_filled_state_shares": {"O": 0.92, "Si": 0.0, "Hf": 0.03, "Hg": 0.04, "Mo": 0.0}, "lowest_empty_state_shares": {"O": 0.4, "Si": 0.0, "Hf": 0.03, "Hg": 0.01, "Mo": 0.56}, "threshold_shift_V": -0.383, "largest_force_left_eV_per_angstrom": 1.378, "dopants": {"Hg": {"effective_coordination_number": 2.0, "oxygen_bond_angstrom": 1.983, "share_of_its_oxygens_on_Si": 0.62, "share_of_its_oxygens_on_Hf": 0.25}, "Mo": {"effective_coordination_number": 3.83, "oxygen_bond_angstrom": 1.782, "share_of_its_oxygens_on_Si": 0.06, "share_of_its_oxygens_on_Hf": 0.44}}, "Si_O_Si_bridges": 43, "oxygens_on_one_Si": 10, "O_O_bonds": 0}, "structure_from_the_learned_potentials": {"cell_angstrom": [10.5, 10.5, 30.0], "elements": "O Si O O O O O O Si Si O O O Si O O O Si O O Si O O O Si Si O Si Si Si Si O O O O O O Si Si O Si O Si O O O O O Si Si O O O Si O O O Si O O Si O Si O O Si Si O O O O O Hf O O O Hf O O O O O O O O O Hf O Hf O O O O O O O Hf O O O O O Hf O Hf O O O Hf O Hf Hf Hf O O O Hf O Hf Hf O O O Hf Hf O Hf O Hf O O Hf O O O Hf O Hf Hf Hf O Hf O O O Hg O O Hg O O O O O Mo O Hg O Mo Hg O Mo Mo O O O O O", "tags": "110000110001111101010001101100011000100010010101110001001001010101101000212111222211222212122122111221111212222212121111211221222122111112122111111111111111111111111111", "positions_angstrom": [[0.841, 4.893, 11.158], [0.74, 1.195, 9.284], [7.84, 9.416, 5.69], [8.157, 5.403, 7.48], [1.144, 0.239, 5.937], [3.814, 4.537, 5.678], [5.767, 8.707, 10.386], [6.544, 0.81, 9.808], [5.002, 1.686, 6.213], [2.759, 5.348, 6.64], [5.724, 2.92, 5.467], [3.88, 1.466, 11.646], [4.082, 10.39, 9.526], [3.191, 0.156, 10.872], [9.203, 4.146, 12.458], [5.272, 6.778, 12.301], [7.448, 3.324, 8.988], [9.783, 5.223, 11.348], [1.737, 1.59, 8.059], [3.232, 9.474, 11.976], [8.158, 5.497, 5.852], [0.932, 2.723, 5.739], [3.029, 6.828, 6.059], [9.136, 5.051, 9.874], [8.838, 7.932, 11.388], [9.995, 9.21, 8.743], [9.689, 8.599, 10.185], [1.25, 3.35, 11.066], [6.322, 9.556, 6.256], [4.019, 7.942, 6.675], [8.679, 4.283, 8.53], [5.405, 5.933, 9.971], [9.752, 6.713, 11.974], [1.177, 5.092, 6.539], [6.14, 9.698, 7.874], [0.122, 8.522, 5.694], [2.126, 6.34, 17.479], [4.744, 5.787, 8.537], [5.435, 4.437, 5.921], [9.903, 0.354, 8.792], [4.652, 5.48, 13.136], [5.652, 0.36, 5.596], [0.051, 3.935, 6.317], [4.43, 4.115, 12.262], [9.838, 3.474, 7.712], [5.247, 3.095, 10.066], [8.956, 8.503, 7.73], [1.666, 0.383, 10.362], [2.975, 2.703, 19.559], [6.232, 2.267, 9.112], [4.578, 7.365, 8.111], [5.369, 8.294, 5.843], [9.338, 4.465, 5.363], [5.954, 7.174, 10.883], [8.583, 6.984, 5.452], [2.973, 9.179, 6.584], [0.244, 2.502, 10.114], [1.333, 9.26, 6.541], [5.412, 1.902, 7.758], [1.323, 2.676, 15.327], [9.041, 8.372, 6.108], [8.427, 9.004, 12.505], [1.845, 1.586, 6.44], [7.553, 7.056, 10.904], [5.596, 4.886, 7.484], [4.091, 3.008, 11.152], [5.652, 9.988, 9.386], [3.397, 1.702, 6.03], [2.706, 3.344, 10.413], [3.217, 5.222, 8.223], [0.969, 8.95, 8.098], [6.674, 5.241, 5.223], [6.524, 7.875, 24.351], [3.944, 6.233, 21.189], [10.48, 6.136, 24.724], [1.104, 6.455, 19.948], [8.32, 2.458, 19.421], [3.657, 2.945, 18.118], [2.422, 9.632, 24.772], [5.227, 9.624, 24.721], [2.74, 4.377, 22.948], [0.021, 4.388, 22.761], [1.344, 9.43, 20.635], [2.035, 1.336, 19.724], [2.422, 6.126, 24.765], [7.996, 0.878, 22.96], [6.522, 0.875, 24.348], [7.668, 9.629, 24.777], [0.082, 4.623, 20.544], [0.027, 0.879, 22.764], [3.558, 0.586, 16.393], [10.472, 2.64, 24.715], [2.746, 0.877, 22.956], [4.585, 0.356, 18.799], [5.277, 7.869, 22.762], [7.999, 7.882, 22.966], [2.98, 9.741, 19.32], [8.816, 2.614, 17.339], [2.015, 4.018, 19.922], [5.27, 4.374, 22.755], [2.416, 2.631, 24.766], [3.956, 7.872, 19.23], [5.595, 0.789, 20.58], [9.318, 9.638, 21.166], [5.36, 3.995, 17.518], [0.029, 7.893, 22.772], [9.429, 4.28, 18.994], [7.993, 4.383, 22.954], [3.86, 6.126, 23.238], [7.663, 2.628, 24.766], [9.111, 6.132, 23.25], [1.273, 4.381, 24.344], [3.013, 6.075, 19.341], [5.276, 0.871, 22.76], [9.532, 8.274, 18.832], [5.225, 6.12, 24.716], [5.509, 7.718, 20.638], [7.013, 0.963, 19.146], [10.38, 7.939, 20.684], [0.441, 7.688, 17.432], [5.221, 2.627, 24.713], [6.658, 9.462, 20.618], [9.429, 6.165, 21.178], [1.278, 7.882, 24.354], [1.273, 0.881, 24.349], [7.037, 7.57, 15.725], [3.862, 9.628, 23.243], [7.668, 6.125, 24.775], [9.106, 2.632, 23.241], [9.78, 2.629, 20.988], [10.478, 9.64, 24.735], [3.857, 2.628, 23.236], [1.205, 2.771, 12.585], [5.06, 5.993, 16.95], [4.133, 9.722, 21.128], [7.85, 9.614, 18.961], [9.978, 5.847, 17.063], [6.518, 4.376, 24.343], [0.232, 0.656, 20.648], [9.115, 9.632, 23.255], [2.747, 7.88, 22.959], [5.848, 4.34, 20.722], [4.624, 4.916, 19.202], [10.497, 8.496, 15.789], [9.779, 1.335, 14.139], [9.412, 8.824, 14.211], [6.628, 6.103, 20.915], [7.354, 4.826, 16.651], [7.488, 4.622, 13.416], [4.563, 8.69, 16.525], [9.472, 0.678, 19.145], [5.795, 2.148, 16.66], [5.75, 5.057, 14.269], [3.229, 5.937, 13.72], [8.996, 4.345, 16.879], [6.744, 9.77, 17.29], [2.753, 6.146, 15.607], [5.715, 0.003, 14.884], [5.905, 7.65, 16.988], [4.48, 9.892, 13.46], [6.886, 2.569, 21.064], [0.133, 2.794, 14.137], [5.225, 0.437, 16.594], [1.742, 9.044, 18.0], [6.728, 3.731, 18.889], [6.662, 7.717, 18.726], [4.142, 2.573, 20.793], [9.51, 4.045, 15.1]]}, "structure_after_r2SCAN": {"cell_angstrom": [10.5, 10.5, 30.0], "elements": "O Si O O O O O O Si Si O O O Si O O O Si O O Si O O O Si Si O Si Si Si Si O O O O O O Si Si O Si O Si O O O O O Si Si O O O Si O O O Si O O Si O Si O O Si Si O O O O O Hf O O O Hf O O O O O O O O O Hf O Hf O O O O O O O Hf O O O O O Hf O Hf O O O Hf O Hf Hf Hf O O O Hf O Hf Hf O O O Hf Hf O Hf O Hf O O Hf O O O Hf O Hf Hf Hf O Hf O O O Hg O O Hg O O O O O Mo O Hg O Mo Hg O Mo Mo O O O O O", "tags": "110000110001111101010001101100011000100010010101110001001001010101101000212111222211222212122122111221111212222212121111211221222122111112122111111111111111111111111111", "positions_angstrom": [[0.813, 4.862, 11.202], [0.752, 1.181, 9.296], [7.84, 9.416, 5.69], [8.157, 5.403, 7.48], [1.144, 0.239, 5.937], [3.814, 4.537, 5.678], [5.809, 8.708, 10.378], [6.549, 0.823, 9.81], [5.002, 1.686, 6.213], [2.759, 5.348, 6.64], [5.724, 2.92, 5.467], [3.898, 1.492, 11.639], [4.098, 10.384, 9.537], [3.22, 0.164, 10.886], [9.134, 4.224, 12.463], [5.264, 6.781, 12.296], [7.448, 3.324, 8.988], [9.765, 5.248, 11.359], [1.737, 1.59, 8.059], [3.345, 9.529, 12.034], [8.158, 5.497, 5.852], [0.932, 2.723, 5.739], [3.029, 6.828, 6.059], [9.148, 5.062, 9.863], [8.871, 7.958, 11.434], [9.995, 9.21, 8.743], [9.665, 8.626, 10.19], [1.231, 3.329, 11.119], [6.322, 9.556, 6.256], [4.019, 7.942, 6.675], [8.679, 4.283, 8.53], [5.447, 5.945, 9.955], [9.816, 6.749, 11.953], [1.177, 5.092, 6.539], [6.14, 9.698, 7.874], [0.122, 8.522, 5.694], [2.451, 6.79, 17.455], [4.744, 5.787, 8.537], [5.435, 4.437, 5.921], [9.903, 0.354, 8.792], [4.664, 5.489, 13.137], [5.652, 0.36, 5.596], [0.051, 3.935, 6.317], [4.484, 4.114, 12.27], [9.838, 3.474, 7.712], [5.22, 3.114, 10.032], [8.956, 8.503, 7.73], [1.691, 0.362, 10.369], [3.274, 3.142, 19.564], [6.226, 2.276, 9.108], [4.578, 7.365, 8.111], [5.369, 8.294, 5.843], [9.338, 4.465, 5.363], [5.975, 7.176, 10.893], [8.583, 6.984, 5.452], [2.973, 9.179, 6.584], [0.255, 2.47, 10.147], [1.333, 9.26, 6.541], [5.412, 1.902, 7.758], [1.332, 1.721, 15.255], [9.041, 8.372, 6.108], [8.499, 9.028, 12.561], [1.845, 1.586, 6.44], [7.571, 7.071, 11.0], [5.596, 4.886, 7.484], [4.095, 3.034, 11.149], [5.67, 9.993, 9.388], [3.397, 1.702, 6.03], [2.688, 3.364, 10.458], [3.217, 5.222, 8.223], [0.969, 8.95, 8.098], [6.674, 5.241, 5.223], [6.815, 8.322, 24.359], [4.231, 6.667, 21.172], [10.771, 6.584, 24.732], [1.394, 6.893, 19.917], [8.609, 2.901, 19.433], [3.946, 3.335, 18.102], [2.713, 10.08, 24.779], [5.518, 10.071, 24.728], [3.031, 4.825, 22.955], [0.312, 4.836, 22.769], [1.646, 9.89, 20.665], [2.313, 1.797, 19.752], [2.714, 6.574, 24.773], [8.287, 1.326, 22.968], [6.813, 1.323, 24.355], [7.959, 10.076, 24.785], [0.383, 5.063, 20.537], [0.318, 1.327, 22.772], [4.021, 0.704, 16.559], [10.763, 3.087, 24.723], [3.037, 1.325, 22.964], [4.834, 0.884, 18.977], [5.568, 8.317, 22.77], [8.29, 8.33, 22.974], [3.282, 10.192, 19.348], [9.171, 2.956, 17.394], [2.308, 4.464, 19.898], [5.561, 4.822, 22.762], [2.707, 3.079, 24.774], [4.264, 8.327, 19.196], [5.894, 1.242, 20.62], [9.601, 10.066, 21.153], [5.655, 4.33, 17.473], [0.32, 8.341, 22.779], [9.76, 4.707, 18.964], [8.284, 4.831, 22.962], [4.152, 6.574, 23.246], [7.954, 3.076, 24.774], [9.402, 6.58, 23.258], [1.564, 4.828, 24.352], [3.311, 6.533, 19.331], [5.567, 1.318, 22.767], [9.832, 8.702, 18.829], [5.516, 6.567, 24.724], [5.788, 8.185, 20.638], [7.328, 1.383, 19.174], [10.698, 8.383, 20.682], [0.737, 8.111, 17.417], [5.512, 3.075, 24.721], [6.961, 9.902, 20.656], [9.745, 6.611, 21.179], [1.569, 8.33, 24.362], [1.564, 1.329, 24.357], [7.7, 7.861, 15.889], [4.153, 10.075, 23.251], [7.959, 6.573, 24.783], [9.397, 3.08, 23.249], [10.06, 3.08, 20.999], [10.769, 10.088, 24.743], [4.148, 3.076, 23.244], [1.227, 2.724, 12.634], [5.537, 6.318, 16.875], [4.425, 10.102, 21.159], [8.176, 10.058, 19.036], [10.299, 6.218, 16.996], [6.809, 4.824, 24.35], [0.536, 1.112, 20.669], [9.406, 10.08, 23.263], [3.038, 8.328, 22.967], [6.083, 4.805, 20.696], [4.891, 5.349, 19.125], [10.833, 8.875, 15.739], [9.411, 1.527, 14.025], [9.634, 9.025, 14.201], [6.89, 6.551, 20.905], [7.797, 5.027, 16.404], [7.469, 4.65, 13.446], [5.125, 8.917, 16.165], [9.78, 1.111, 19.177], [6.111, 2.511, 16.546], [5.736, 5.108, 14.312], [3.224, 5.891, 13.721], [9.425, 4.643, 16.827], [7.066, 10.235, 17.253], [2.945, 6.38, 15.591], [6.004, 0.491, 14.649], [6.358, 7.953, 16.932], [4.664, 10.115, 13.425], [7.173, 3.067, 21.052], [0.265, 2.566, 14.245], [5.69, 0.769, 16.412], [2.007, 9.442, 18.056], [7.018, 4.171, 18.841], [6.937, 8.205, 18.722], [4.416, 3.067, 20.819], [10.25, 4.116, 15.194]]}, "run_times": ["melt and quench of 2 cells with the learned potential PET-MAD, 64 runs (168 atoms): 3,523 to 6,731 s each on 4 vCPUs (AMD EPYC, Intel Xeon).", "r²SCAN relaxation, 121 runs (168 atoms): 166 to 1,417 s each on 16 vCPUs (AMD EPYC, Intel Xeon).", "HSE06 single point, 3 runs (168 atoms): 482 to 1,076 s each on 16 vCPUs (AMD EPYC, Intel Xeon)."]}